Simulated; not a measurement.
{"material": "amorphous Si₀.₈P₀.₂O₂.₁ on 4H-SiC", "family": "amorphous insulators on GaN and silicon carbide", "design": {"channel": "4H-SiC", "host": "Si", "guest": "P", "share": 0.2, "nitrogen": 0}, "what": "one periodic stack of amorphous Si₀.₈P₀.₂O₂.₁ and 4H-SiC(0001), with two interfaces", "formula": "C120H24O75P6Si144", "method": "Quenched from the melt with the learned potential PET-MAD, and partly relaxed in r²SCAN with the channel's inner planes held. The barriers use this stack's line-up, HSE06 edges for the channel, and dielectric-dependent PBE0 edges for the vibrating glass. The channel is two mirrored halves, whose backs are capped with hydrogen and face each other across a gap.", "check_against_measurements": {"summary": "Barriers for holes were compared with 18 photoemission values from three groups, mostly of simple oxides on GaN. A change of insulator within one group's values was 0.63 eV off, against 1.03 eV for predicting no change, but among the metal oxides alone it was hardly better than predicting no change. Barriers for electrons failed the same check (1.6 eV off, no better than no change), and oxynitrides, the interface's own dipole and the other properties are unchecked.", "properties": {"barrier for holes": {"bar": "missed, with an error in a change of 0.63 eV, where 0.5 was allowed and predicting no change gives 1.03", "least_change_taken_as_resolved": "0.65 eV"}}, "failed": {"barrier for electrons": "an error in a change of 1.63 eV, against a bar of 0.50 and 1.60 for predicting no change"}}, "known_limit": "Against 12 measured cases on GaN and SiC, ten of this method's conduction edges were within about 0.8 eV, as often high as low. MgO's was about 3 eV too low, and that of an oxide of Al and Ti 1.5 eV too high. So a change in the barrier for electrons between insulators was no better than predicting none.", "caveats": ["By our own rule, a cell is partly crystallised if its cations' strongest Bragg peak is over half a perfect crystal's. Glassy ones have 0.15 to 0.4 of it, and some lie between.", "The hybrid's gaps of these glasses can miss those of real films by about 2 eV either way. Silica's is 9.9 eV against a measured 8.9 (Afanas'ev and Stesmans, 2000), and MgO's barriers on GaN are 2.3 eV for holes and 0.1 for electrons, against a measured 1.2 and 2.8 (Supardan and colleagues, 2019)."], "against_photoemission": "This very pair wasn't compared. In the check's SiO₂ on 4H-SiC, the insulator's conduction edge over the channel's valence edge is 0.13 eV above one group's measured value, and the barrier for holes is 0.88 eV above one group's measured value. This design may miss by another amount.", "quench_ps": 13.8, "partly_crystallised": false, "strongest_bragg_peak_of_the_cations": 0.256, "barriers_ev": {"electrons": 2.596, "holes": 3.496}, "r2scan_gap_at_one_k_point_ev": 2.192, "largest_force_left_ev_angstrom": 0.015, "structure_from_learned_potential": {"lattice_angstrom": [[9.228, 5.328, 0.0], [-9.228, 5.328, 0.0], [0.0, 0.0, 44.858]], "sites_fractional": [["Si", 0.0032, 0.502, 0.6107], ["Si", 0.1689, 0.8367, 0.6116], ["Si", 0.9965, 0.9994, 0.6101], ["Si", 0.163, 0.3366, 0.6119], ["Si", 0.3396, 0.6671, 0.6106], ["Si", 0.3334, 0.163, 0.6111], ["Si", 0.4942, 0.4887, 0.6132], ["Si", 0.6657, 0.832, 0.6093], ["Si", 0.5016, 0.9978, 0.6094], ["Si", 0.6721, 0.3268, 0.6126], ["Si", 0.8321, 0.669, 0.6123], ["Si", 0.8298, 0.1645, 0.6099], ["C", 0.171, 0.6697, 0.5979], ["C", 0.3339, 0.9989, 0.5964], ["C", 0.1663, 0.1684, 0.5986], ["C", 0.3336, 0.4971, 0.5974], ["C", 0.5012, 0.8322, 0.5958], ["C", 0.5029, 0.329, 0.5985], ["C", 0.6618, 0.6602, 0.5979], ["C", 0.8322, 0.9992, 0.5957], ["C", 0.6655, 0.164, 0.5954], ["C", 0.8342, 0.5017, 0.5988], ["C", 0.0001, 0.8329, 0.5972], ["C", 0.9983, 0.3334, 0.5964], ["Si", 0.1675, 0.6675, 0.5552], ["Si", 0.3333, 0.9999, 0.5546], ["Si", 0.1664, 0.1673, 0.5554], ["Si", 0.3336, 0.4994, 0.5551], ["Si", 0.5003, 0.8331, 0.5542], ["Si", 0.5009, 0.3327, 0.5556], ["Si", 0.6652, 0.6646, 0.5553], ["Si", 0.8331, 0.0, 0.5543], ["Si", 0.6663, 0.1664, 0.5543], ["Si", 0.8332, 0.5004, 0.5556], ["Si", 0.9999, 0.8329, 0.555], ["Si", 0.9998, 0.3333, 0.5547], ["C", 0.1667, 0.5, 0.5409], ["C", 0.3333, 0.8333, 0.5409], ["C", 0.1667, 1.0, 0.5409], ["C", 0.3333, 0.3333, 0.5409], ["C", 0.5, 0.6667, 0.5409], ["C", 0.5, 0.1667, 0.5409], ["C", 0.6667, 0.5, 0.5409], ["C", 0.8333, 0.8333, 0.5409], ["C", 0.6667, 1.0, 0.5409], ["C", 0.8333, 0.3333, 0.5409], ["C", 0.0, 0.6667, 0.5409], ["C", 0.0, 0.1667, 0.5409], ["Si", 0.1667, 0.5, 0.4986], ["Si", 0.3333, 0.8333, 0.4986], ["Si", 0.1667, 1.0, 0.4986], ["Si", 0.3333, 0.3333, 0.4986], ["Si", 0.5, 0.6667, 0.4986], ["Si", 0.5, 0.1667, 0.4986], ["Si", 0.6667, 0.5, 0.4986], ["Si", 0.8333, 0.8333, 0.4986], ["Si", 0.6667, 1.0, 0.4986], ["Si", 0.8333, 0.3333, 0.4986], ["Si", 0.0, 0.6667, 0.4986], ["Si", 0.0, 0.1667, 0.4986], ["C", 0.1667, 0.6667, 0.4846], ["C", 0.3333, 0.0, 0.4846], ["C", 0.1667, 0.1667, 0.4846], ["C", 0.3333, 0.5, 0.4846], ["C", 0.5, 0.8333, 0.4846], ["C", 0.5, 0.3333, 0.4846], ["C", 0.6667, 0.6667, 0.4846], ["C", 0.8333, 0.0, 0.4846], ["C", 0.6667, 0.1667, 0.4846], ["C", 0.8333, 0.5, 0.4846], ["C", 0.0, 0.8333, 0.4846], ["C", 0.0, 0.3333, 0.4846], ["Si", 0.1667, 0.6667, 0.4425], ["Si", 0.3333, 0.0, 0.4425], ["Si", 0.1667, 0.1667, 0.4425], ["Si", 0.3333, 0.5, 0.4425], ["Si", 0.5, 0.8333, 0.4425], ["Si", 0.5, 0.3333, 0.4425], ["Si", 0.6667, 0.6667, 0.4425], ["Si", 0.8333, 0.0, 0.4425], ["Si", 0.6667, 0.1667, 0.4425], ["Si", 0.8333, 0.5, 0.4425], ["Si", 0.0, 0.8333, 0.4425], ["Si", 0.0, 0.3333, 0.4425], ["C", 1.0, 0.5, 0.4286], ["C", 0.1667, 0.8333, 0.4286], ["C", 0.0, 0.0, 0.4286], ["C", 0.1667, 0.3333, 0.4286], ["C", 0.3333, 0.6667, 0.4286], ["C", 0.3333, 0.1667, 0.4286], ["C", 0.5, 0.5, 0.4286], ["C", 0.6667, 0.8333, 0.4286], ["C", 0.5, 1.0, 0.4286], ["C", 0.6667, 0.3333, 0.4286], ["C", 0.8333, 0.6667, 0.4286], ["C", 0.8333, 0.1667, 0.4286], ["Si", 1.0, 0.5, 0.3864], ["Si", 0.1667, 0.8333, 0.3864], ["Si", 0.0, 0.0, 0.3864], ["Si", 0.1667, 0.3333, 0.3864], ["Si", 0.3333, 0.6667, 0.3864], ["Si", 0.3333, 0.1667, 0.3864], ["Si", 0.5, 0.5, 0.3864], ["Si", 0.6667, 0.8333, 0.3864], ["Si", 0.5, 1.0, 0.3864], ["Si", 0.6667, 0.3333, 0.3864], ["Si", 0.8333, 0.6667, 0.3864], ["Si", 0.8333, 0.1667, 0.3864], ["C", 0.1667, 0.6667, 0.3723], ["C", 0.3333, 0.0, 0.3723], ["C", 0.1667, 0.1667, 0.3723], ["C", 0.3333, 0.5, 0.3723], ["C", 0.5, 0.8333, 0.3723], ["C", 0.5, 0.3333, 0.3723], ["C", 0.6667, 0.6667, 0.3723], ["C", 0.8333, 0.0, 0.3723], ["C", 0.6667, 0.1667, 0.3723], ["C", 0.8333, 0.5, 0.3723], ["C", 0.0, 0.8333, 0.3723], ["C", 0.0, 0.3333, 0.3723], ["H", 0.1667, 0.6667, 0.3485], ["H", 0.3333, 0.0, 0.3485], ["H", 0.1667, 0.1667, 0.3485], ["H", 0.3333, 0.5, 0.3485], ["H", 0.5, 0.8333, 0.3485], ["H", 0.5, 0.3333, 0.3485], ["H", 0.6667, 0.6667, 0.3485], ["H", 0.8333, 0.0, 0.3485], ["H", 0.6667, 0.1667, 0.3485], ["H", 0.8333, 0.5, 0.3485], ["H", 0.0, 0.8333, 0.3485], ["H", 0.0, 0.3333, 0.3485], ["Si", 0.9915, 0.4968, 0.9969], ["Si", 0.1649, 0.8364, 0.9991], ["Si", 0.001, 0.0004, 0.0007], ["Si", 0.1713, 0.3375, 0.9999], ["Si", 0.3462, 0.6794, 0.9956], ["Si", 0.3335, 0.1726, 0.0006], ["Si", 0.498, 0.4989, 0.0007], ["Si", 0.6685, 0.8337, 0.0], ["Si", 0.5057, 0.0141, 0.0007], ["Si", 0.6672, 0.3411, 0.0028], ["Si", 0.8369, 0.6717, 0.0023], ["Si", 0.8302, 0.1637, 0.0007], ["C", 0.1684, 0.6667, 0.0093], ["C", 0.3328, 0.0034, 0.0129], ["C", 0.1662, 0.1693, 0.0143], ["C", 0.3355, 0.5082, 0.0131], ["C", 0.5041, 0.842, 0.0131], ["C", 0.4983, 0.335, 0.0155], ["C", 0.6653, 0.6656, 0.0139], ["C", 0.8343, 0.9993, 0.0142], ["C", 0.6708, 0.1746, 0.0157], ["C", 0.8365, 0.5049, 0.0152], ["C", 0.003, 0.8371, 0.0159], ["C", 0.0008, 0.3345, 0.0118], ["Si", 0.167, 0.6661, 0.0544], ["Si", 0.3328, 0.0005, 0.0558], ["Si", 0.1664, 0.1669, 0.0563], ["Si", 0.3337, 0.5023, 0.0556], ["Si", 0.5003, 0.8345, 0.0556], ["Si", 0.4994, 0.3335, 0.0569], ["Si", 0.6661, 0.6662, 0.0563], ["Si", 0.8333, 0.9996, 0.0563], ["Si", 0.6674, 0.1677, 0.0569], ["Si", 0.8347, 0.501, 0.0567], ["Si", 0.0009, 0.8341, 0.0569], ["Si", 0.0003, 0.334, 0.0554], ["C", 0.1667, 0.5, 0.07], ["C", 0.3333, 0.8333, 0.07], ["C", 0.1667, 1.0, 0.07], ["C", 0.3333, 0.3333, 0.07], ["C", 0.5, 0.6667, 0.07], ["C", 0.5, 0.1667, 0.07], ["C", 0.6667, 0.5, 0.07], ["C", 0.8333, 0.8333, 0.07], ["C", 0.6667, 1.0, 0.07], ["C", 0.8333, 0.3333, 0.07], ["C", 0.0, 0.6667, 0.07], ["C", 0.0, 0.1667, 0.07], ["Si", 0.1667, 0.5, 0.1123], ["Si", 0.3333, 0.8333, 0.1123], ["Si", 0.1667, 1.0, 0.1123], ["Si", 0.3333, 0.3333, 0.1123], ["Si", 0.5, 0.6667, 0.1123], ["Si", 0.5, 0.1667, 0.1123], ["Si", 0.6667, 0.5, 0.1123], ["Si", 0.8333, 0.8333, 0.1123], ["Si", 0.6667, 1.0, 0.1123], ["Si", 0.8333, 0.3333, 0.1123], ["Si", 0.0, 0.6667, 0.1123], ["Si", 0.0, 0.1667, 0.1123], ["C", 0.1667, 0.6667, 0.1263], ["C", 0.3333, 0.0, 0.1263], ["C", 0.1667, 0.1667, 0.1263], ["C", 0.3333, 0.5, 0.1263], ["C", 0.5, 0.8333, 0.1263], ["C", 0.5, 0.3333, 0.1263], ["C", 0.6667, 0.6667, 0.1263], ["C", 0.8333, 0.0, 0.1263], ["C", 0.6667, 0.1667, 0.1263], ["C", 0.8333, 0.5, 0.1263], ["C", 0.0, 0.8333, 0.1263], ["C", 0.0, 0.3333, 0.1263], ["Si", 0.1667, 0.6667, 0.1684], ["Si", 0.3333, 0.0, 0.1684], ["Si", 0.1667, 0.1667, 0.1684], ["Si", 0.3333, 0.5, 0.1684], ["Si", 0.5, 0.8333, 0.1684], ["Si", 0.5, 0.3333, 0.1684], ["Si", 0.6667, 0.6667, 0.1684], ["Si", 0.8333, 0.0, 0.1684], ["Si", 0.6667, 0.1667, 0.1684], ["Si", 0.8333, 0.5, 0.1684], ["Si", 0.0, 0.8333, 0.1684], ["Si", 0.0, 0.3333, 0.1684], ["C", 1.0, 0.5, 0.1823], ["C", 0.1667, 0.8333, 0.1823], ["C", 0.0, 0.0, 0.1823], ["C", 0.1667, 0.3333, 0.1823], ["C", 0.3333, 0.6667, 0.1823], ["C", 0.3333, 0.1667, 0.1823], ["C", 0.5, 0.5, 0.1823], ["C", 0.6667, 0.8333, 0.1823], ["C", 0.5, 1.0, 0.1823], ["C", 0.6667, 0.3333, 0.1823], ["C", 0.8333, 0.6667, 0.1823], ["C", 0.8333, 0.1667, 0.1823], ["Si", 1.0, 0.5, 0.2245], ["Si", 0.1667, 0.8333, 0.2245], ["Si", 0.0, 0.0, 0.2245], ["Si", 0.1667, 0.3333, 0.2245], ["Si", 0.3333, 0.6667, 0.2245], ["Si", 0.3333, 0.1667, 0.2245], ["Si", 0.5, 0.5, 0.2245], ["Si", 0.6667, 0.8333, 0.2245], ["Si", 0.5, 1.0, 0.2245], ["Si", 0.6667, 0.3333, 0.2245], ["Si", 0.8333, 0.6667, 0.2245], ["Si", 0.8333, 0.1667, 0.2245], ["C", 0.1667, 0.6667, 0.2386], ["C", 0.3333, 0.0, 0.2386], ["C", 0.1667, 0.1667, 0.2386], ["C", 0.3333, 0.5, 0.2386], ["C", 0.5, 0.8333, 0.2386], ["C", 0.5, 0.3333, 0.2386], ["C", 0.6667, 0.6667, 0.2386], ["C", 0.8333, 0.0, 0.2386], ["C", 0.6667, 0.1667, 0.2386], ["C", 0.8333, 0.5, 0.2386], ["C", 0.0, 0.8333, 0.2386], ["C", 0.0, 0.3333, 0.2386], ["H", 0.1667, 0.6667, 0.2624], ["H", 0.3333, 0.0, 0.2624], ["H", 0.1667, 0.1667, 0.2624], ["H", 0.3333, 0.5, 0.2624], ["H", 0.5, 0.8333, 0.2624], ["H", 0.5, 0.3333, 0.2624], ["H", 0.6667, 0.6667, 0.2624], ["H", 0.8333, 0.0, 0.2624], ["H", 0.6667, 0.1667, 0.2624], ["H", 0.8333, 0.5, 0.2624], ["H", 0.0, 0.8333, 0.2624], ["H", 0.0, 0.3333, 0.2624], ["O", 0.0168, 0.5056, 0.6469], ["Si", 0.7654, 0.5929, 0.8068], ["Si", 0.944, 0.3201, 0.8138], ["O", 0.6666, 0.3632, 0.9671], ["Si", 0.2947, 0.8776, 0.8532], ["O", 0.8076, 0.8609, 0.6951], ["O", 0.7475, 0.9042, 0.75], ["O", 0.3543, 0.4969, 0.8171], ["O", 0.9512, 0.8388, 0.7386], ["Si", 0.6658, 0.1037, 0.9436], ["O", 0.7752, 0.6749, 0.7754], ["O", 0.9645, 0.808, 0.9157], ["O", 0.6647, 0.3426, 0.7465], ["O", 0.7605, 0.9287, 0.8673], ["O", 0.0683, 0.9386, 0.7941], ["Si", 0.3721, 0.6628, 0.6824], ["O", 0.9126, 0.6776, 0.8248], ["Si", 0.5066, 0.9847, 0.6813], ["O", 0.7868, 0.5196, 0.9191], ["O", 0.4611, 0.8264, 0.6949], ["O", 0.1566, 0.3589, 0.6481], ["Si", 0.2273, 0.0497, 0.776], ["O", 0.7796, 0.9466, 0.8078], ["Si", 0.8746, 0.9335, 0.7266], ["O", 0.9456, 0.313, 0.6875], ["O", 0.7655, 0.5917, 0.7238], ["O", 0.8559, 0.6923, 0.9664], ["O", 0.3375, 0.3365, 0.9165], ["O", 0.3779, 0.0144, 0.6914], ["P", 0.1317, 0.0243, 0.8244], ["O", 0.5242, 0.0546, 0.9653], ["Si", 0.5429, 0.7957, 0.9387], ["O", 0.9701, 0.9823, 0.6464], ["O", 0.4722, 0.4738, 0.964], ["O", 0.7322, 0.2528, 0.9246], ["O", 0.2028, 0.5562, 0.6912], ["P", 0.2352, 0.4631, 0.7855], ["O", 0.2885, 0.4005, 0.7632], ["O", 0.4709, 0.4501, 0.6495], ["O", 0.4567, 0.5821, 0.6949], ["O", 0.1991, 0.3374, 0.9634], ["Si", 0.6635, 0.8838, 0.7809], ["Si", 0.1699, 0.1459, 0.7147], ["O", 0.0035, 0.1001, 0.7242], ["Si", 0.4305, 0.4257, 0.685], ["O", 0.3414, 0.89, 0.8857], ["Si", 0.8507, 0.0263, 0.839], ["Si", 0.0097, 0.619, 0.8424], ["O", 0.3108, 0.9598, 0.7748], ["O", 0.1784, 0.8595, 0.6484], ["O", 0.9986, 0.9799, 0.9641], ["O", 0.2635, 0.1537, 0.8076], ["Si", 0.8639, 0.6579, 0.8973], ["O", 0.6074, 0.9578, 0.9247], ["Si", 0.9937, 0.8341, 0.9507], ["P", 0.8803, 0.6809, 0.7498], ["O", 0.5004, 0.9846, 0.6453], ["Si", 0.4567, 0.9985, 0.7934], ["O", 0.7827, 0.3953, 0.6968], ["Si", 0.6982, 0.3034, 0.7801], ["P", 0.6905, 0.4245, 0.7166], ["O", 0.9613, 0.4572, 0.8318], ["Si", 0.6493, 0.7606, 0.8779], ["O", 0.0951, 0.335, 0.8024], ["O", 0.7237, 0.431, 0.8018], ["O", 0.6637, 0.8173, 0.9639], ["O", 0.3353, 0.2015, 0.9642], ["O", 0.8182, 0.1634, 0.6455], ["O", 0.5444, 0.3892, 0.7032], ["O", 0.3635, 0.6713, 0.6463], ["O", 0.1791, 0.7209, 0.8382], ["O", 0.8043, 0.1387, 0.9651], ["Si", 0.781, 0.2543, 0.6723], ["O", 0.4225, 0.9486, 0.8273], ["O", 0.1432, 0.015, 0.6923], ["O", 0.3246, 0.1458, 0.6474], ["O", 0.5486, 0.1726, 0.7913], ["O", 0.8293, 0.6988, 0.6489], ["O", 0.5489, 0.7175, 0.7926], ["O", 0.2252, 0.5947, 0.7832], ["O", 0.9458, 0.47, 0.9609], ["Si", 0.2538, 0.0046, 0.6694], ["O", 0.1418, 0.8403, 0.9629], ["O", 0.3897, 0.7094, 0.9588], ["O", 0.8721, 0.1858, 0.8377], ["O", 0.0196, 0.0525, 0.8396], ["O", 0.9634, 0.6219, 0.8764], ["O", 0.661, 0.1143, 0.6923], ["O", 0.6209, 0.5731, 0.8235], ["O", 0.5253, 0.7003, 0.8505], ["O", 0.8338, 0.2778, 0.7851], ["O", 0.2755, 0.2968, 0.6977], ["P", 0.3366, 0.337, 0.9488], ["O", 0.9708, 0.6202, 0.7581], ["O", 0.7442, 0.6806, 0.8792], ["Si", 0.0829, 0.4318, 0.6696], ["Si", 0.8245, 0.8439, 0.6602], ["O", 0.5565, 0.7185, 0.9085], ["O", 0.1872, 0.9608, 0.8473], ["O", 0.24, 0.1285, 0.7456], ["P", 0.5065, 0.6209, 0.8206], ["Si", 0.7914, 0.4077, 0.9419], ["O", 0.6798, 0.8347, 0.6458], ["O", 0.5586, 0.9487, 0.7767], ["O", 0.6924, 0.3096, 0.6482]]}, "structure_after_r2scan": {"lattice_angstrom": [[9.228, 5.328, 0.0], [-9.228, 5.328, 0.0], [0.0, 0.0, 44.858]], "sites_fractional": [["Si", 0.0016, 0.5006, 0.6106], ["Si", 0.1672, 0.8352, 0.6112], ["Si", 0.9949, 0.9977, 0.61], ["Si", 0.1614, 0.3353, 0.6118], ["Si", 0.3379, 0.6658, 0.6106], ["Si", 0.3317, 0.1616, 0.611], ["Si", 0.4931, 0.4877, 0.6131], ["Si", 0.6642, 0.8309, 0.6092], ["Si", 0.4999, 0.9965, 0.6093], ["Si", 0.6703, 0.3255, 0.6123], ["Si", 0.8306, 0.6674, 0.6119], ["Si", 0.8284, 0.1632, 0.6096], ["C", 0.1695, 0.6683, 0.5979], ["C", 0.3327, 0.9979, 0.5963], ["C", 0.1649, 0.1672, 0.5987], ["C", 0.3323, 0.496, 0.5975], ["C", 0.4997, 0.831, 0.5959], ["C", 0.5013, 0.328, 0.5985], ["C", 0.6603, 0.6591, 0.5978], ["C", 0.8311, 0.9983, 0.5956], ["C", 0.6639, 0.1626, 0.5954], ["C", 0.8328, 0.5004, 0.5987], ["C", 0.999, 0.8317, 0.597], ["C", 0.9969, 0.3321, 0.5963], ["Si", 0.1674, 0.6674, 0.5552], ["Si", 0.3332, 0.9997, 0.5546], ["Si", 0.1661, 0.167, 0.5554], ["Si", 0.3334, 0.4992, 0.5552], ["Si", 0.5001, 0.8329, 0.5543], ["Si", 0.5007, 0.3324, 0.5556], ["Si", 0.6648, 0.6643, 0.5553], ["Si", 0.8329, 1.0, 0.5543], ["Si", 0.6659, 0.166, 0.5543], ["Si", 0.833, 0.5002, 0.5556], ["Si", 0.9997, 0.8327, 0.555], ["Si", 0.9995, 0.333, 0.5547], ["C", 0.1667, 0.5, 0.5409], ["C", 0.3333, 0.8333, 0.5409], ["C", 0.1667, 1.0, 0.5409], ["C", 0.3333, 0.3333, 0.5409], ["C", 0.5, 0.6667, 0.5409], ["C", 0.5, 0.1667, 0.5409], ["C", 0.6667, 0.5, 0.5409], ["C", 0.8333, 0.8333, 0.5409], ["C", 0.6667, 1.0, 0.5409], ["C", 0.8333, 0.3333, 0.5409], ["C", 0.0, 0.6667, 0.5409], ["C", 0.0, 0.1667, 0.5409], ["Si", 0.1667, 0.5, 0.4986], ["Si", 0.3333, 0.8333, 0.4986], ["Si", 0.1667, 1.0, 0.4986], ["Si", 0.3333, 0.3333, 0.4986], ["Si", 0.5, 0.6667, 0.4986], ["Si", 0.5, 0.1667, 0.4986], ["Si", 0.6667, 0.5, 0.4986], ["Si", 0.8333, 0.8333, 0.4986], ["Si", 0.6667, 1.0, 0.4986], ["Si", 0.8333, 0.3333, 0.4986], ["Si", 0.0, 0.6667, 0.4986], ["Si", 0.0, 0.1667, 0.4986], ["C", 0.1667, 0.6667, 0.4846], ["C", 0.3333, 0.0, 0.4846], ["C", 0.1667, 0.1667, 0.4846], ["C", 0.3333, 0.5, 0.4846], ["C", 0.5, 0.8333, 0.4846], ["C", 0.5, 0.3333, 0.4846], ["C", 0.6667, 0.6667, 0.4846], ["C", 0.8333, 0.0, 0.4846], ["C", 0.6667, 0.1667, 0.4846], ["C", 0.8333, 0.5, 0.4846], ["C", 0.0, 0.8333, 0.4846], ["C", 0.0, 0.3333, 0.4846], ["Si", 0.1667, 0.6667, 0.4425], ["Si", 0.3333, 0.0, 0.4425], ["Si", 0.1667, 0.1667, 0.4425], ["Si", 0.3333, 0.5, 0.4425], ["Si", 0.5, 0.8333, 0.4425], ["Si", 0.5, 0.3333, 0.4425], ["Si", 0.6667, 0.6667, 0.4425], ["Si", 0.8333, 0.0, 0.4425], ["Si", 0.6667, 0.1667, 0.4425], ["Si", 0.8333, 0.5, 0.4425], ["Si", 0.0, 0.8333, 0.4425], ["Si", 0.0, 0.3333, 0.4425], ["C", 1.0, 0.5, 0.4286], ["C", 0.1667, 0.8333, 0.4286], ["C", 0.0, 0.0, 0.4286], ["C", 0.1667, 0.3333, 0.4286], ["C", 0.3333, 0.6667, 0.4286], ["C", 0.3333, 0.1667, 0.4286], ["C", 0.5, 0.5, 0.4286], ["C", 0.6667, 0.8333, 0.4286], ["C", 0.5, 1.0, 0.4286], ["C", 0.6667, 0.3333, 0.4286], ["C", 0.8333, 0.6667, 0.4286], ["C", 0.8333, 0.1667, 0.4286], ["Si", 1.0, 0.5, 0.3864], ["Si", 0.1667, 0.8333, 0.3864], ["Si", 0.0, 0.0, 0.3864], ["Si", 0.1667, 0.3333, 0.3864], ["Si", 0.3333, 0.6667, 0.3864], ["Si", 0.3333, 0.1667, 0.3864], ["Si", 0.5, 0.5, 0.3864], ["Si", 0.6667, 0.8333, 0.3864], ["Si", 0.5, 1.0, 0.3864], ["Si", 0.6667, 0.3333, 0.3864], ["Si", 0.8333, 0.6667, 0.3864], ["Si", 0.8333, 0.1667, 0.3864], ["C", 0.1667, 0.6667, 0.3723], ["C", 0.3333, 0.0, 0.3723], ["C", 0.1667, 0.1667, 0.3723], ["C", 0.3333, 0.5, 0.3723], ["C", 0.5, 0.8333, 0.3723], ["C", 0.5, 0.3333, 0.3723], ["C", 0.6667, 0.6667, 0.3723], ["C", 0.8333, 0.0, 0.3723], ["C", 0.6667, 0.1667, 0.3723], ["C", 0.8333, 0.5, 0.3723], ["C", 0.0, 0.8333, 0.3723], ["C", 0.0, 0.3333, 0.3723], ["H", 0.1667, 0.6667, 0.3485], ["H", 0.3333, 0.0, 0.3485], ["H", 0.1667, 0.1667, 0.3485], ["H", 0.3333, 0.5, 0.3485], ["H", 0.5, 0.8333, 0.3485], ["H", 0.5, 0.3333, 0.3485], ["H", 0.6667, 0.6667, 0.3485], ["H", 0.8333, 0.0, 0.3485], ["H", 0.6667, 0.1667, 0.3485], ["H", 0.8333, 0.5, 0.3485], ["H", 0.0, 0.8333, 0.3485], ["H", 0.0, 0.3333, 0.3485], ["Si", 0.9906, 0.4949, 0.997], ["Si", 0.1646, 0.8347, 0.9991], ["Si", 0.0003, 0.999, 0.0006], ["Si", 0.1702, 0.3358, 0.9999], ["Si", 0.3453, 0.6772, 0.9957], ["Si", 0.333, 0.1711, 0.0005], ["Si", 0.4975, 0.4975, 0.0008], ["Si", 0.6678, 0.8324, 0.0001], ["Si", 0.5047, 0.0118, 0.0005], ["Si", 0.6665, 0.3392, 0.0027], ["Si", 0.8359, 0.6701, 0.0022], ["Si", 0.829, 0.1619, 0.0006], ["C", 0.1677, 0.6652, 0.0092], ["C", 0.3323, 0.002, 0.0128], ["C", 0.1656, 0.1678, 0.0142], ["C", 0.3347, 0.5065, 0.0131], ["C", 0.5033, 0.8404, 0.0131], ["C", 0.4981, 0.3337, 0.0154], ["C", 0.6649, 0.6647, 0.0139], ["C", 0.8339, 0.9984, 0.0141], ["C", 0.6698, 0.1728, 0.0156], ["C", 0.8356, 0.5035, 0.0151], ["C", 0.0024, 0.8356, 0.0159], ["C", 0.9999, 0.3329, 0.0117], ["Si", 0.1668, 0.6657, 0.0544], ["Si", 0.3327, 0.0003, 0.0557], ["Si", 0.1661, 0.1665, 0.0562], ["Si", 0.3335, 0.502, 0.0556], ["Si", 0.5002, 0.8343, 0.0556], ["Si", 0.4994, 0.3332, 0.0568], ["Si", 0.6659, 0.6658, 0.0562], ["Si", 0.8333, 0.9993, 0.0562], ["Si", 0.6673, 0.1676, 0.0568], ["Si", 0.8344, 0.5008, 0.0566], ["Si", 0.0007, 0.8339, 0.0568], ["Si", 0.0, 0.3335, 0.0553], ["C", 0.1667, 0.5, 0.07], ["C", 0.3333, 0.8333, 0.07], ["C", 0.1667, 1.0, 0.07], ["C", 0.3333, 0.3333, 0.07], ["C", 0.5, 0.6667, 0.07], ["C", 0.5, 0.1667, 0.07], ["C", 0.6667, 0.5, 0.07], ["C", 0.8333, 0.8333, 0.07], ["C", 0.6667, 1.0, 0.07], ["C", 0.8333, 0.3333, 0.07], ["C", 0.0, 0.6667, 0.07], ["C", 0.0, 0.1667, 0.07], ["Si", 0.1667, 0.5, 0.1123], ["Si", 0.3333, 0.8333, 0.1123], ["Si", 0.1667, 1.0, 0.1123], ["Si", 0.3333, 0.3333, 0.1123], ["Si", 0.5, 0.6667, 0.1123], ["Si", 0.5, 0.1667, 0.1123], ["Si", 0.6667, 0.5, 0.1123], ["Si", 0.8333, 0.8333, 0.1123], ["Si", 0.6667, 1.0, 0.1123], ["Si", 0.8333, 0.3333, 0.1123], ["Si", 0.0, 0.6667, 0.1123], ["Si", 0.0, 0.1667, 0.1123], ["C", 0.1667, 0.6667, 0.1263], ["C", 0.3333, 0.0, 0.1263], ["C", 0.1667, 0.1667, 0.1263], ["C", 0.3333, 0.5, 0.1263], ["C", 0.5, 0.8333, 0.1263], ["C", 0.5, 0.3333, 0.1263], ["C", 0.6667, 0.6667, 0.1263], ["C", 0.8333, 0.0, 0.1263], ["C", 0.6667, 0.1667, 0.1263], ["C", 0.8333, 0.5, 0.1263], ["C", 0.0, 0.8333, 0.1263], ["C", 0.0, 0.3333, 0.1263], ["Si", 0.1667, 0.6667, 0.1684], ["Si", 0.3333, 0.0, 0.1684], ["Si", 0.1667, 0.1667, 0.1684], ["Si", 0.3333, 0.5, 0.1684], ["Si", 0.5, 0.8333, 0.1684], ["Si", 0.5, 0.3333, 0.1684], ["Si", 0.6667, 0.6667, 0.1684], ["Si", 0.8333, 0.0, 0.1684], ["Si", 0.6667, 0.1667, 0.1684], ["Si", 0.8333, 0.5, 0.1684], ["Si", 0.0, 0.8333, 0.1684], ["Si", 0.0, 0.3333, 0.1684], ["C", 1.0, 0.5, 0.1823], ["C", 0.1667, 0.8333, 0.1823], ["C", 0.0, 0.0, 0.1823], ["C", 0.1667, 0.3333, 0.1823], ["C", 0.3333, 0.6667, 0.1823], ["C", 0.3333, 0.1667, 0.1823], ["C", 0.5, 0.5, 0.1823], ["C", 0.6667, 0.8333, 0.1823], ["C", 0.5, 1.0, 0.1823], ["C", 0.6667, 0.3333, 0.1823], ["C", 0.8333, 0.6667, 0.1823], ["C", 0.8333, 0.1667, 0.1823], ["Si", 1.0, 0.5, 0.2245], ["Si", 0.1667, 0.8333, 0.2245], ["Si", 0.0, 0.0, 0.2245], ["Si", 0.1667, 0.3333, 0.2245], ["Si", 0.3333, 0.6667, 0.2245], ["Si", 0.3333, 0.1667, 0.2245], ["Si", 0.5, 0.5, 0.2245], ["Si", 0.6667, 0.8333, 0.2245], ["Si", 0.5, 1.0, 0.2245], ["Si", 0.6667, 0.3333, 0.2245], ["Si", 0.8333, 0.6667, 0.2245], ["Si", 0.8333, 0.1667, 0.2245], ["C", 0.1667, 0.6667, 0.2386], ["C", 0.3333, 0.0, 0.2386], ["C", 0.1667, 0.1667, 0.2386], ["C", 0.3333, 0.5, 0.2386], ["C", 0.5, 0.8333, 0.2386], ["C", 0.5, 0.3333, 0.2386], ["C", 0.6667, 0.6667, 0.2386], ["C", 0.8333, 0.0, 0.2386], ["C", 0.6667, 0.1667, 0.2386], ["C", 0.8333, 0.5, 0.2386], ["C", 0.0, 0.8333, 0.2386], ["C", 0.0, 0.3333, 0.2386], ["H", 0.1667, 0.6667, 0.2624], ["H", 0.3333, 0.0, 0.2624], ["H", 0.1667, 0.1667, 0.2624], ["H", 0.3333, 0.5, 0.2624], ["H", 0.5, 0.8333, 0.2624], ["H", 0.5, 0.3333, 0.2624], ["H", 0.6667, 0.6667, 0.2624], ["H", 0.8333, 0.0, 0.2624], ["H", 0.6667, 0.1667, 0.2624], ["H", 0.8333, 0.5, 0.2624], ["H", 0.0, 0.8333, 0.2624], ["H", 0.0, 0.3333, 0.2624], ["O", 0.0141, 0.5032, 0.6468], ["Si", 0.7707, 0.5882, 0.8069], ["Si", 0.949, 0.3145, 0.8138], ["O", 0.6659, 0.3592, 0.9669], ["Si", 0.2996, 0.8703, 0.853], ["O", 0.8058, 0.8549, 0.695], ["O", 0.7486, 0.8953, 0.7501], ["O", 0.3584, 0.4915, 0.8187], ["O", 0.9522, 0.833, 0.7378], ["Si", 0.6634, 0.0995, 0.9433], ["O", 0.7845, 0.6769, 0.7763], ["O", 0.9673, 0.8048, 0.9157], ["O", 0.6649, 0.3302, 0.7456], ["O", 0.7667, 0.9247, 0.8677], ["O", 0.0745, 0.9297, 0.7937], ["Si", 0.3692, 0.6597, 0.6823], ["O", 0.9164, 0.6705, 0.8254], ["Si", 0.5033, 0.9821, 0.6811], ["O", 0.7883, 0.5155, 0.9191], ["O", 0.4591, 0.8239, 0.6947], ["O", 0.1537, 0.357, 0.6481], ["Si", 0.2318, 0.0453, 0.7756], ["O", 0.7806, 0.936, 0.8082], ["Si", 0.8745, 0.9272, 0.7263], ["O", 0.9419, 0.3108, 0.6875], ["O", 0.7586, 0.5844, 0.7253], ["O", 0.8559, 0.6906, 0.9662], ["O", 0.3381, 0.3372, 0.9166], ["O", 0.3735, 0.0099, 0.6914], ["P", 0.1361, 0.0156, 0.8241], ["O", 0.522, 0.0499, 0.965], ["Si", 0.5421, 0.7927, 0.9387], ["O", 0.9672, 0.979, 0.6463], ["O", 0.4712, 0.4719, 0.964], ["O", 0.7305, 0.2486, 0.9243], ["O", 0.1998, 0.5537, 0.6912], ["P", 0.2425, 0.4556, 0.7869], ["O", 0.2986, 0.393, 0.7651], ["O", 0.4699, 0.4478, 0.6496], ["O", 0.4531, 0.5783, 0.695], ["O", 0.1981, 0.3358, 0.9632], ["Si", 0.6651, 0.8742, 0.7811], ["Si", 0.1677, 0.1414, 0.7145], ["O", 0.0013, 0.0949, 0.7243], ["Si", 0.4283, 0.4223, 0.685], ["O", 0.3508, 0.8826, 0.8851], ["Si", 0.8548, 0.0192, 0.8389], ["Si", 0.0132, 0.6117, 0.843], ["O", 0.3209, 0.9616, 0.7734], ["O", 0.1753, 0.8567, 0.6481], ["O", 0.9981, 0.9777, 0.964], ["O", 0.2668, 0.1465, 0.8075], ["Si", 0.8678, 0.6539, 0.8976], ["O", 0.606, 0.9541, 0.9243], ["Si", 0.9941, 0.8322, 0.9509], ["P", 0.8818, 0.6766, 0.7498], ["O", 0.4974, 0.9827, 0.6452], ["Si", 0.4619, 0.9935, 0.793], ["O", 0.7814, 0.3974, 0.6959], ["Si", 0.7048, 0.2978, 0.7793], ["P", 0.6877, 0.4191, 0.7167], ["O", 0.9644, 0.4499, 0.8322], ["Si", 0.6547, 0.7573, 0.8785], ["O", 0.1007, 0.3281, 0.8032], ["O", 0.7302, 0.4288, 0.7999], ["O", 0.6631, 0.8163, 0.9639], ["O", 0.334, 0.1998, 0.964], ["O", 0.8161, 0.1616, 0.6453], ["O", 0.5405, 0.3845, 0.7039], ["O", 0.3616, 0.669, 0.6464], ["O", 0.182, 0.7134, 0.8385], ["O", 0.8013, 0.1351, 0.965], ["Si", 0.7779, 0.2518, 0.6718], ["O", 0.4231, 0.9404, 0.8265], ["O", 0.1402, 0.0117, 0.692], ["O", 0.3224, 0.1429, 0.6474], ["O", 0.5593, 0.1672, 0.792], ["O", 0.8264, 0.6955, 0.6486], ["O", 0.5508, 0.708, 0.7928], ["O", 0.2313, 0.5862, 0.7835], ["O", 0.9448, 0.4659, 0.961], ["Si", 0.2508, 0.0011, 0.669], ["O", 0.1418, 0.8383, 0.9629], ["O", 0.3893, 0.7064, 0.9588], ["O", 0.8754, 0.1781, 0.8371], ["O", 0.0218, 0.0419, 0.8389], ["O", 0.9675, 0.6166, 0.877], ["O", 0.6571, 0.1133, 0.6921], ["O", 0.6246, 0.5648, 0.8236], ["O", 0.5333, 0.6974, 0.8506], ["O", 0.8428, 0.2758, 0.7845], ["O", 0.273, 0.2933, 0.6978], ["P", 0.3357, 0.3357, 0.9488], ["O", 0.9734, 0.6158, 0.7568], ["O", 0.7485, 0.676, 0.8791], ["Si", 0.0795, 0.4294, 0.6695], ["Si", 0.8222, 0.8403, 0.6599], ["O", 0.5613, 0.7157, 0.9089], ["O", 0.1912, 0.9534, 0.8472], ["O", 0.237, 0.1221, 0.7454], ["P", 0.5119, 0.6145, 0.8212], ["Si", 0.7911, 0.4028, 0.942], ["O", 0.6782, 0.8331, 0.6458], ["O", 0.5612, 0.9398, 0.7766], ["O", 0.6898, 0.3075, 0.6479]]}, "definitions": "The barrier for holes is the channel's valence edge less the insulator's, and that for electrons is the insulator's conduction edge less the channel's. By our own rule, the glass's valence edge passes over one filled level for every 20 anions, which in oxides usually puts it 0.2 to 0.7 eV under the highest, and with nitrogen can put it further. Its conduction edge passes over up to as many empty levels that are spread over fewer than ten atoms.", "run_times": ["r²SCAN and HSE06 on the channel's crystal (8 atoms): 8 s on 16 vCPUs (Intel Xeon).", "melt, quench and vibrations of the glass with PET-MAD, 6 runs (124 atoms): 1,257 to 6,115 s each on 4 vCPUs (AMD EPYC, Intel Xeon).", "r²SCAN relaxation of the glass in the DFT code, 6 runs (124 atoms): 129 to 330 s each on 16 vCPUs (AMD EPYC, Intel Xeon).", "levels of the glass in the DFT code, once with HSE06 and twice with dielectric-dependent PBE0, 6 runs (124 atoms): 301 to 378 s each on 16 vCPUs (AMD EPYC).", "melt and quench of the insulator on the channel with PET-MAD, 10 runs (273 atoms): 1,399 to 3,862 s each on 16 vCPUs (AMD EPYC, Intel Xeon).", "r²SCAN relaxation of the stack in the DFT code, 10 runs (369 atoms): 152 to 382 s each on 16 vCPUs (AMD EPYC, Intel Xeon)."]}